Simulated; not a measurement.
{"formula": "MnTe2O5", "space_group": "Pbcn", "property": "magnetocrystalline anisotropy and orbital moments", "method": {"name": "r²SCAN with spin–orbit coupling, in the projected form, by second variation, without the spins' canting", "program": "dft", "known_error": "On insulators with first-row d³ or high-spin d⁵ ions in our tests, it missed the measured anisotropy by up to 0.35 meV per magnetic atom. On eight of those in the DFT code, second variation missed by up to 0.13 meV, which was half of that crystal's measured value, and gave the wrong sign for one with a tiny anisotropy. r²SCAN has no unique form for spins that can tilt. On 60 random magnets with small cells, in the DFT code but with older PAW data and coarser k-meshes, the spin–orbit part in its multicollinear form, which we trust less, differed from the projected form's by a median of 21%, and had the other sign for 6."}, "notes": ["The anisotropy is for 0 K, and includes the dipolar energy. We haven't tested the orbital moments against measurements.", "An element's sites are numbered as they come in the structure.", "The remaining notes are on the crystal's structure and ground state.", "A real form can lie above another if it is made at high pressure or temperature. DFT can also misrank two forms, as r²SCAN puts rutile above anatase, and hcp Co above bcc.", "In our tests on oxides of divalent Mn or Ni, the gap in r²SCAN with a U was mostly too narrow, by up to 1.8 eV.", "r²SCAN+U can choose the wrong magnetic order, or give one to a crystal that really has none."], "caution": "Some of these results are doubtful; see the notes after them.", "values": {"anisotropy_constant_MJ_per_m3": 0.15, "anisotropy_energy_meV_per_magnetic_atom": 0.12, "easy_axis": "a", "hard_axis": "b", "direction_is_clear_of_the_known_error": false, "orbital_moments_μB": {"spins along a": {"Mn": 0.002}, "spins along c": {"Mn": 0.003}}}, "structure": {"cell": {"a": 7.362, "b": 10.95, "c": 6.164}, "sites": [["Mn", "4c", 0, 0.0572, 0.25], ["Te", "8d", 0.1316, 0.3445, 0.0163], ["O", "4c", 0, 0.4347, 0.25], ["O", "8d", 0.1554, 0.0656, 0.5488], ["O", "8d", 0.1935, 0.2101, 0.1876]], "relaxed_in": "r²SCAN+U (U = 1.7 eV on Mn)", "starting_structure": "a measured one from the Crystallography Open Database"}, "ground_state": {"method": "r²SCAN+U", "program": "dft", "energy_above_hull_meV_per_atom": 13, "magnetic_order": "antiferromagnetic"}, "notes_on_the_results": {"notes": ["In the calculated order, spins are parallel out to 6.16 Å, and opposed in all of the Mn–Mn pairs at 6.39 Å and in all at 6.60 Å. The real crystal's pattern can be another.", "Spin–orbit coupling is added to the collinear state by second variation. In r²SCAN the spin moments within atomic spheres are Mn ±4.21, O2 ±0.04 μB. This calculation leaves out the U, so its moments and gap differ from the ground state's. Without spin–orbit coupling, and on a rough k-mesh, the gap is about 1.7 eV.", "The easiest direction comes out as a. Spins along c cost 0.119 meV per magnetic atom more, and along b, the hardest, 0.193. The barrier between the first two is K = 0.154 MJ/m³. In our tests on insulators semilocal functionals have missed by as much as this K, so which direction is easiest is in some doubt.", "In meV per magnetic atom, the energy along c less that along a is made of +0.212 from spin–orbit coupling in second variation and −0.093 from the dipolar fields between the atoms (without a sample's shape). Half the change in each element's spin–orbit energy is Mn +0.111, Te +0.102, O +0.000. That splits what two elements cause together equally between them, and would add up to the first part if second order were exact.", "Orbital moments are means over a site's atoms, projected on orthogonalised (Löwdin) atomic orbitals, in second variation, and positive where parallel to the atom's spin.", "The dipolar part is summed over the spin density of the run without spin–orbit coupling. It leaves out each atom's field on itself, taking an atom to be all the points that lie nearest to it. With touching spheres as the atoms, it would be −0.089 meV per magnetic atom, in place of −0.093.", "In its projected form, r²SCAN sees the spin density only along the direction that is being tested, so a tilt of the spins away from that direction has no exchange field. Symmetry lets the spins cant when they lie along some of these directions. The projected form leaves out the energy of that canting, which can exceed the whole anisotropy, and reverse its sign. Second variation in the multicollinear form, which includes canting but can also give an ion a false anisotropy, above all one of spin ½, would make the whole energy along c less that along a +0.152 meV per magnetic atom, in place of +0.119.", "The finest k-mesh has 192 points, with a smearing of 0.05 eV. The directions are compared by their free energies at that smearing. The PAW data and the cutoff, of 594 eV, are the defaults of the DFT code.", "The remaining notes are on the crystal's structure and ground state.", "Another structure of this formula, a measured one (COD 9009835) in space group P4_2/nbc, lies 10 meV per atom below the crystal."]}, "run_times": {"this_property": ["r²SCAN single point (32 atoms, 24 k-points, spin-polarised): 58 s on 8 vCPUs (Intel Xeon).", "NumPy and SciPy, dipolar sum over the spin density: 54 s on 8 vCPUs (Intel Xeon).", "r²SCAN single point with force-theorem magnetic anisotropy, continued from the converged state, 3 runs (32 atoms, 24 k-points, spin-polarised): from 3.0 min to 9.7 min (192-point k-mesh for the non-self-consistent bands) on 8 vCPUs (Intel Xeon), summing to 21 min.", "Together these used 3.1 vCPU-hours."]}}